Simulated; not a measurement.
{"formula": "C8H6FNO", "space_group": "P2_1", "property": "Bader charges", "method": {"name": "r²SCAN+rVV10, with Bader's analysis of the density", "program": "our DFT code", "known_error": "In our tests on over 100 crystals, our DFT code's and VASP's mean charges of an element differed by 0.01 e in the median, and by about 0.3 e at most, in perchlorates, where our DFT code's match a calculation with all the electrons."}, "notes": ["Sites are numbered by element in the order of the structure's list, and are given only where an element's atoms differ by 0.05 e or more.", "A Bader charge is not an oxidation state: in a salt it's usually smaller, and in an alloy it also counts how the atoms share the space.", "Our own script averages the atoms' charges, and gives any maximum of the density on a bond between two like atoms of a non-metal or metalloid to those atoms.", "The remaining notes are on the crystal's structure and ground state.", "In a crystal of molecules, the gap in r²SCAN+rVV10 was typically 35 to 45% narrower than by G₀W₀ in our tests."], "values": {"mean_charges_e": {"C": 0.29, "H": 0.16, "O": -1.27, "N": -1.35, "F": -0.7}, "charges_of_unlike_sites_e": {"C1": 0.01, "C2": 0.0, "C3": 0.37, "C4": 0.02, "C5": 0.01, "C6": -0.03, "C7": 0.45, "C8": 1.53, "H1": 0.08, "H2": 0.09, "H3": 0.09, "H4": 0.1, "H5": 0.53, "H6": 0.09}, "mean_basin_volumes_Å3": {"C": 9.4, "H": 5.8, "O": 18.9, "N": 13.9, "F": 16.3}}, "structure": {"cell": {"a": 4.287, "b": 7.026, "c": 10.886, "beta": 95.49}, "sites": [["C", "2a", 0.0139, 0, 0.329], ["C", "2a", 0.0714, 0.7978, 0.7844], ["C", "2a", 0.1189, 0.6791, 0.6847], ["C", "2a", 0.1115, 0.2367, 0.1251], ["C", "2a", 0.2029, 0.9394, 0.2393], ["C", "2a", 0.2409, 0.9806, 0.7672], ["C", "2a", 0.2456, 0.0573, 0.1407], ["C", "2a", 0.3989, 0.9461, 0.6499], ["H", "2a", 0.0258, 0.4102, 0.593], ["H", "2a", 0.0819, 0.1019, 0.752], ["H", "2a", 0.1533, 0.3229, 0.0457], ["H", "2a", 0.3224, 0.8037, 0.2484], ["H", "2a", 0.3898, 0.7074, 0.5313], ["H", "2a", 0.4137, 1.0179, 0.8434], ["O", "2a", 0.4262, 0.5563, 0.3985], ["N", "2a", 0.3127, 0.7708, 0.6073], ["F", "2a", 0.433, 0.9946, 0.0554]], "relaxed_in": "r²SCAN+rVV10", "starting_structure": "a measured one from the Crystallography Open Database"}, "ground_state": {"method": "r²SCAN+rVV10", "program": "our DFT code", "energy_above_hull_meV_per_atom": 248, "magnetic_order": "none"}, "notes_on_the_results": {"notes": ["The basins leave out 3% of the cell, where the density is under 0.001 electrons per bohr³.", "The remaining notes are on the crystal's structure and ground state.", "Its volume ends 6% smaller than in the measured structure from which it began. The calculation leaves out thermal and zero-point expansion."]}, "run_times": {"this_property": ["Our DFT code, r²SCAN+rVV10 single point with Bader charges (34 atoms, 126 k-points): 23 s on 16 vCPUs (AMD EPYC)."]}}